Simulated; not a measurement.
{"formula": "CaPt3Ga4", "space_group": "P4/mmm", "property": "Bader charges", "method": {"name": "r²SCAN, with Bader's analysis of the density", "program": "our DFT code", "known_error": "In our tests on over 100 crystals, our DFT code's and VASP's mean charges of an element differed by 0.01 e in the median, and by about 0.3 e at most, in perchlorates, where our DFT code's match a calculation with all the electrons."}, "notes": ["Sites are numbered by element in the order of the structure's list, and are given only where an element's atoms differ by 0.05 e or more.", "A Bader charge is not an oxidation state: in a salt it's usually smaller, and in an alloy it also counts how the atoms share the space.", "Our own script averages the atoms' charges, and gives any maximum of the density on a bond between two like atoms of a non-metal or metalloid to those atoms.", "Electrons between the atoms, as in an electride, count as an atom's unless the density has a maximum there.", "The values leave out spin–orbit coupling."], "structure": {"cell": {"a": 4.175, "c": 8.474}, "sites": [["Ca", "1a", 0, 0, 0], ["Pt", "1b", 0, 0, 0.5], ["Pt", "2h", 0.5, 0.5, 0.1575], ["Ga", "4i", 0, 0.5, 0.3235]], "relaxed_in": "r²SCAN", "starting_structure": "a calculated one from the Alexandria database"}, "values": {"mean_charges_e": {"Ca": 1.47, "Pt": -1.36, "Ga": 0.65}, "charges_of_unlike_sites_e": {"Pt1": -1.4, "Pt2": -1.34}, "mean_basin_volumes_Å3": {"Ca": 13.8, "Pt": 25.7, "Ga": 14.2}}, "ground_state": {"method": "r²SCAN", "program": "our DFT code", "energy_above_hull_meV_per_atom": 45, "magnetic_order": "none"}, "run_times": {"this_property": ["Our DFT code, r²SCAN single point with Bader charges (8 atoms, 576 k-points): 19 s on 4 vCPUs (AMD EPYC)."]}}